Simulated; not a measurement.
{"formula": "Ni12Al3Ge", "space_group": "P4/mmm", "property": "relaxed structure and formation energy", "method": {"name": "r²SCAN", "program": "dft", "known_error": "On magnetic metals in our tests, it missed measured formation enthalpies by 0.08 eV per atom and volumes by 2% on average. Its competing phases and elements may have used any of our builds. Put on one zero, their energies agreed within 0.13 meV per atom in nine of ten, but about one magnetic run in fifty ended in another state."}, "notes": ["A learned potential took the relaxation's first steps, and DFT finished it. No distortion of lower symmetry was looked for, except any that an order of spins or orbitals brings, so the crystal may be unstable against one.", "The hull is built from a list of measured and predicted phases of these elements, in the same method. Most of those were relaxed by a learned potential and then loosely by DFT, which in a few left the potential's cell as it was.", "In our tests the cohesive energies of 22 transition metals missed by 0.4 eV per atom on average, and a compound carries its elements' errors in proportion.", "The states at the Fermi level are averaged over about 0.1 eV.", "A label such as Ni1 counts that element's sites, in the structure's order.", "The formation energy is relative to ferromagnetic fcc Ni, fcc Al and diamond Ge.", "Our list of phases has no other structure of this formula, so none was compared."], "caution": "Some of these results are doubtful; see the notes after them.", "structure": {"cell": {"a": 3.527, "c": 14.128}, "sites": [["Ni", "1a", 0, 0, 0], ["Ni", "1b", 0, 0, 0.5], ["Ni", "2g", 0, 0, 0.2506], ["Ni", "4i", 0, 0.5, 0.1249], ["Ni", "4i", 0, 0.5, 0.375], ["Al", "1c", 0.5, 0.5, 0], ["Al", "2h", 0.5, 0.5, 0.2492], ["Ge", "1d", 0.5, 0.5, 0.5]], "relaxed_in": "r²SCAN", "before_relaxation": {"source": "a calculated one from the Alexandria database", "space_group": "P4/mmm", "cell": {"a": 3.567, "c": 14.283}, "sites": [["Ni", "1a", 0, 0, 0], ["Ni", "1b", 0, 0, 0.5], ["Ni", "2g", 0, 0, 0.2501], ["Ni", "4i", 0, 0.5, 0.1245], ["Ni", "4i", 0, 0.5, 0.3747], ["Al", "1c", 0.5, 0.5, 0], ["Al", "2h", 0.5, 0.5, 0.2488], ["Ge", "1d", 0.5, 0.5, 0.5]]}}, "values": {"formation_energy_eV_per_atom": -0.379, "energy_above_hull_meV_per_atom": 1, "cohesive_energy_eV_per_atom": 4.78, "band_gap_eV": 0.0, "states_at_fermi_level_per_eV_per_atom": 0.59, "unenhanced_sommerfeld_coefficient_mJ_per_K2_per_mol_of_atoms": 1.39, "density_g_per_cm3": 8.11, "volume_Å3_per_atom": 10.98, "magnetic_order": "ferromagnetic", "kind_of_order_is_decided_in_this_method": true, "net_moment_μB_per_formula_unit": 3.11, "dimensions_of_bonding": 3, "is_polar": false, "nearest_neighbours_Å": {"Ni–Al": 2.49, "Ni–Ge": 2.49, "Ni–Ni": 2.49}, "neighbours": {"Ni1, Ni3 and Ni4": "4 Al at 2.49 Å and 8 Ni at 2.49 to 2.50 Å [cuboctahedron]", "Ni2": "4 Ge at 2.49 Å and 8 Ni at 2.50 Å [cuboctahedron]", "Ni5": "8 Ni (6 at 2.49 and 2 at 2.50 Å), 2 Ge at 2.50 Å and 2 Al at 2.50 Å [cuboctahedron]", "Al1 and Al2": "12 Ni at 2.49 to 2.50 Å [cuboctahedron]", "Ge": "12 Ni (4 at 2.49 and 8 at 2.50 Å) [cuboctahedron]"}, "shortest_distances_of_other_pairs_Å": {"Al–Al": 3.52, "Ge–Ge": 3.53, "Al–Ge": 3.54}, "lowest_mixture_of_other_formulas": [{"formula": "Ni3Al", "space_group": "Pm-3m", "share_of_atoms": 0.5, "formation_energy_eV_per_atom": -0.424, "structure_is_from": "the Materials Project"}, {"formula": "Ni6AlGe", "space_group": "P4/mmm", "share_of_atoms": 0.5, "formation_energy_eV_per_atom": -0.335, "structure_is_from": "the Materials Project"}], "energy_above_that_mixture_meV_per_atom": 1}, "notes_on_the_results": {"notes": ["The relaxed crystal is itself among the listed phases, one from Alexandria.", "DFT often gives a metal weak moments that the real one lacks, so this one's may not be real."]}, "run_times": {"relaxation_and_ground_state": ["The learned potential PET-OMat, first guess at the structure, which DFT may not use (16 atoms): 12 s on 4 vCPUs (AMD EPYC).", "r²SCAN single point, 11 runs (16 atoms): from 14 s (50 k-points, spin-polarised) to 49 s (196 k-points, spin-polarised, light settings) on 4 vCPUs (AMD EPYC), summing to 5.5 min.", "r²SCAN single point, 2 runs (16 atoms, 1,176 k-points): 17 s and 33 s (spin-polarised) on 16 vCPUs (AMD EPYC).", "r²SCAN relaxation (16 atoms, 256 k-points, spin-polarised, 4 steps): 19 s on 16 vCPUs (AMD EPYC).", "r²SCAN single point with band energies (16 atoms, 1,176 k-points, bands at 141 k-points, spin-polarised): 47 s on 16 vCPUs (AMD EPYC).", "Together these used 54 vCPU-minutes."]}}